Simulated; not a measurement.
{"formula": "LaIr2Si", "space_group": "Cmcm", "property": "orbital make-up of the electronic states", "method": {"name": "r²SCAN, with Löwdin's projections of the states", "program": "our DFT code", "known_error": "In our tests on 61 crystals, our DFT code and VASP agreed within 0.05 eV on a centre and 1 point on a share nine times in ten, but another choice of orbitals often changes a share by 10 to 60% of itself, and typically moves a centre by 0.1 eV, or by 0.3 for an early metal's d and 0.7 for a metal's p."}, "notes": ["Our DFT code projects the states on free atoms' orbitals, made orthogonal by Löwdin's method, and our own script averages over energy, so counts and shares are approximate.", "A shell's centre is the mean energy of the middle 80% of its filled states, over all its element's atoms, and its marks are the means around their 10% and 90% points. Its count includes its share of the bonds, so a formally empty shell has one too.", "Energies are from the Fermi level, and states are counted down to −12 eV, or −17 for La 5d and Si 3p. A shell may have gaps between its marks, so its centre is a mean and needn't be a level. Weight in a distant band can pull a mark far out, and the centre too.", "Densities of states are of both spins, and are converged to about 5%, except beside narrow peaks and in dips. Those at the Fermi level are averaged over about 0.1 eV, so beside a steep edge they take in its tail.", "The rest of the states lies in shells that aren't named, such as most elements' outer s, or in no orbital, as between the atoms. Most metals' empty p shells aren't projected on, so their neighbours' counts and shares take in part of that weight.", "The d shell of La is wide enough to take in part of the neighbours' states, so its weight in the filled states and at the Fermi level can be too high.", "The f shell of La is empty in the free atom, so its count is mixed in from other states, and its weight in the filled states and at the Fermi level depends much on the projection.", "These states are calculated without spin–orbit coupling, which would split Ir 5d."], "values": {"filled_shells": {"La 5d": {"electrons_per_atom": 2.1, "centre_eV": -2.93, "lower_mark_eV": -6.7, "upper_mark_eV": -0.7}, "La 4f": {"electrons_per_atom": 0.2, "centre_eV": -1.99, "lower_mark_eV": -4.4, "upper_mark_eV": -0.3}, "Ir 5d": {"electrons_per_atom": 8.1, "centre_eV": -2.93, "lower_mark_eV": -5.1, "upper_mark_eV": -1.1}, "Si 3p": {"electrons_per_atom": 2.7, "centre_eV": -4.18, "lower_mark_eV": -6.9, "upper_mark_eV": -1.2}}, "states_at_the_fermi_level_per_eV_per_atom": 0.4, "mean_states_per_eV_per_atom_in_ranges_from_the_fermi_level": {"−1.5 to 0 eV": 0.72, "−0.3 to 0 eV": 0.58, "0 to 0.3 eV": 0.27, "0 to 1.5 eV": 0.5}, "shares_at_the_fermi_level_percent": {"Ir 5d": 43, "La 5d": 21, "Si 3p": 12, "La 4f": 4, "the rest": 21}, "states_at_the_fermi_level_per_eV_per_atom_of_its_element": {"La 5d": 0.33, "La 4f": 0.06, "Ir 5d": 0.34, "Si 3p": 0.19}}, "structure": {"cell": {"a": 4.16, "b": 17.747, "c": 4.115}, "sites": [["La", "4c", 0, 0.0991, 0.25], ["Ir", "4c", 0, 0.4553, 0.25], ["Ir", "4c", 0, 0.7508, 0.25], ["Si", "4c", 0, 0.3207, 0.25]], "relaxed_in": "r²SCAN", "starting_structure": "a calculated one from the Open Quantum Materials Database"}, "ground_state": {"method": "r²SCAN", "program": "our DFT code", "energy_above_hull_meV_per_atom": 0, "magnetic_order": "none"}, "notes_on_the_results": {"notes": ["Within 1.5 eV of the Fermi level the density of states, per eV and atom and averaged over about 0.1 eV, is highest (1.16) at −1.35 eV. Within 1.5 eV of the Fermi level it is lowest (0.24) at +0.20 eV."]}, "run_times": {"this_property": ["Our DFT code, r²SCAN single point with density of states (8 atoms, 9×9×9 k-mesh, 16×16×16 k-mesh for the density of states): 39 s on 16 vCPUs (AMD EPYC)."]}}